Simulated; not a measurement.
{"step": "Rh(CH2CHCHCH2)(Cp)* → Rh(cyclo[CCHCHCHCH])(CH2CHCHCH2)* + H*", "covered_by": "NH*, 14 in the cell, or 7.9 a nm²", "abbreviations": {"Cp": "cyclopentadienyl, C5H5"}, "face": "Rh(211)", "about": "Part of a network of reactions for the thermal atomic layer deposition of Rh on itself. The slab was cut from the crystal at rev-vdW-DF2's lattice (a = 3.811 Å), and is 8.4 Å thick, with its lowest 50% of atoms held. It has (111) terraces three atoms wide, between (100) steps. In rev-vdW-DF2's tests of this slab with Cl, CO and an adatom, a finer k-mesh than the energies' moved an energy of adsorption by up to 0.02 eV (1.3%), a wider cell (where the site was the same) by 0.006 eV (0.4%), and more held layers by 0.03 eV (1.7%), where the percentages are of those energies' mean size. The clean slab has no moment in rev-vdW-DF2, but r²SCAN+rVV10 has a magnetic state that is 2 meV an atom lower, which isn't used.", "method": "Plane-wave PAW DFT in our DFT code. rev-vdW-DF2 made the structures and vibrations, from starts that learned potentials proposed, and r²SCAN+rVV10, optB88-vdW and RPBE are single points on those structures. optB88-vdW is close kin to rev-vdW-DF2, so their agreement shows little. RPBE has no dispersion, so it binds large fragments too weakly, to the slab and to each other. A star marks what is adsorbed. Energies are electronic, with no zero-point energy unless they say so. PET-MAD ran with D3 dispersion. The slab is Rh120, with its lowest 60 atoms held, in a cell of 1.78 nm² by 27.5 Å, with a dipole correction. Its k-mesh is 2×2 shifted for structures and 2×2 shifted for energies, which are extrapolated from a Gaussian smearing of 0.2 eV. Each energy had a search for lower electronic states. rev-vdW-DF2's also tested for a magnet, and the other methods have spin only where it found one. In a bond or a structure the slab's atoms are marked (s) and the layer's (l), and z is from the slab's highest atom under the layer alone. Atoms count as bonded within 1.22 times the sum of their covalent radii plus 0.1 Å, and hollows of different stacking aren't told apart. Wavenumbers are with the slab held still, so by the reduced mass the stretch of a bond to one of its atoms is too low, by up to about half where that atom is much the lighter. The layer is held still too, so the stretch of a heavy atom's bond to one of its light atoms can be several times too low. The layer's copies are spectators, and whatever the equation names is added to them. Every structure has that same count, which stay whole on the slab but are arranged anew, and its energy is taken against the layer alone, as its own search arranged it, which needn't be the lowest way. What is added can squeeze the spectators into the rest of a small cell, which can cost more than on a wide face at this coverage. Only a metal atom that is added, bare or in a complex, may bond to spectators, and not if one of its ligands is their like. Any other bond to one counts as another species, and so as another step. Whether such a layer would form, or last at a process's temperature, isn't tested here. Each reactant and product is at its lowest found, in a cell of its own with the whole layer. But Rh(CH2CHCHCH2)(Cp)* was sought by landing the free molecule, so a lower form may lie behind a barrier. A path may pass through such a form, and the values still count from the given one.", "the_layer_alone_in_rev-vdW-DF2": {"copies_by_their_bonds": {"N to 3 Rh": 10, "N to 4 Rh": 4}}, "search": "The learned potential PET-MAD began 18 scans and 40 guesses with the bonds half made, tried tops in 64 further arrangements of the spectators, and refined the lowest. DFT tried 2 of its lowest paths, and a lower one may exist. Moves between sites, of the spectators too, are taken to be faster than the step.", "known_errors": ["Against 15 barriers of small molecules on Ru, Rh, Ir and NiAl, derived from measurements (three are those of functionals that match molecular beams, one of them RPBE), the mean absolute error was 0.41 eV (46% of the mean size) in rev-vdW-DF2, 0.50 (55%) in r²SCAN+rVV10, 0.35 (39%) in optB88-vdW and 0.16 (18%) in RPBE. On average rev-vdW-DF2 put the 7 from the gas 0.56 eV (77%) too low, the 5 splittings on the surface 0.29 eV (31%) too low and the 3 recombinations 0.28 eV (22%) too high. In rev-vdW-DF2, 29 differences between them of over 0.2 eV (0.87 on average) were 58% off, and 86% had the right sign. So rev-vdW-DF2 missed our pass mark (0.2 eV and 25%, with differences under 50% off and 85% right in sign). RPBE met it. Trends between faces are barely tested. No measured case had a halogen, a precursor or a large ligand, or was on Mo or a silicide.", "In all 26 whole reactions that were checked against tabulated enthalpies (of metal halides, carbonyls and RuO₄), all four methods put the way from the gaseous precursor to the film too far uphill, by a mean 1.6 to 1.9 eV a molecule (47% to 57% of the mean size). Their spread doesn't show this error, and how it's shared among the steps is unknown.", "That check is of clean faces. Among spectators only two values were checked, water's binding among O on Ru and CO's barrier to burning among O on Rh (with 0.44 of a layer, against the measured 0.5), and the mean absolute error was 0.18 eV (20% of the mean size) in rev-vdW-DF2, 0.33 (37%) in r²SCAN+rVV10, 0.18 (21%) in optB88-vdW and 0.27 (30%) in RPBE. These are too few for a pass.", "A lower arrangement may exist. A fragment that is no step's reactant has seldom had such a start.", "Of 161 random states and tops on covered faces, a search twice as long from another seed found one lower by over 0.1 eV for 29 (18%), by 1.12 eV at most, and only a higher one for 25. It found one for 1 of the 2 that had none.", "In 14 random cases with no spin in the narrower cells, VASP's r²SCAN+rVV10 gave the saddles' heights over their two ends within 0.008 eV of this program's on average (1.0% of their mean size), and 0.04 eV at worst."], "outcome": "The top is a saddle that was converged on DFT's forces, with a negative curvature along its mode. DFT relaxations from its two sides gave the structures before and after it. Those could stop at 0.05 eV/Å, so either may be a shelf and no true minimum.", "top_above_the_reactants_eV": {"covered": {"rev-vdW-DF2": 0.77, "r²SCAN+rVV10": 0.46, "optB88-vdW": 0.9, "RPBE": 2.5, "range": "2.04 eV, 176% of their mean size (0.44 eV without RPBE)"}, "clean": {"rev-vdW-DF2": 0.51, "r²SCAN+rVV10": 0.5, "optB88-vdW": 0.61, "RPBE": 0.59}}, "top_above_the_free_molecule_eV": {"covered": {"rev-vdW-DF2": -0.2, "r²SCAN+rVV10": -0.73, "optB88-vdW": -0.25, "RPBE": 2.81, "range": "3.54 eV, 355% of their mean size (0.53 eV without RPBE)", "signs": "differ, but only by RPBE's"}, "clean": {"rev-vdW-DF2": -3.33, "r²SCAN+rVV10": -3.88, "optB88-vdW": -3.18, "RPBE": -0.66}}, "rise_of_the_top_from_the_clean_face_eV": {"rev-vdW-DF2": 3.14, "r²SCAN+rVV10": 3.14, "optB88-vdW": 2.93, "RPBE": 3.47, "range": "0.54 eV, 17% of their mean size (0.21 eV without RPBE)", "signs": "agree"}, "entrance": "PET-MAD pressed the molecule through the layer onto the slab and lifted it off in several ways, and DFT relaxed only the highest point of the lowest one or two, with the height of its centre held and springs that keep its bonds from stretching far, which can raise it. A point whose layer then moved by over 0.8 Å is passed over, so the easiest way in may be lower. It lay 4.0 Å from the slab, and at -0.40 eV against the free molecule in rev-vdW-DF2. So no clear barrier over the gas was seen, but the potential may hide one further in.", "rates": {"about": "By transition-state theory, at kT/h over the highest in free energy of the top and the two sides, with no tunnelling, diffusion or count of equivalent paths. Where two fragments meet, a constant is per site, and is to be multiplied by both coverages. The adsorbate's atoms vibrate harmonically on a rigid slab, with imaginary modes and those under 50 cm⁻¹ raised to that, which understates the entropy of what is loosely bound. They leave out the layer's own vibrations and the entropy of its arrangements. The products apart have no energy here, so no rise to them is counted.", "°C": [200, 300, 400], "forward": {"rev-vdW-DF2_zero_point_change_to_the_top_eV": -0.21, "rev-vdW-DF2_prefactor_over_the_top_at_300_°C_per_s": "1.2e+11", "log10_rate_constant_per_s": {"rev-vdW-DF2": [5.1, 6.2, 7.0], "r²SCAN+rVV10": [8.4, 8.9, 9.3], "optB88-vdW": [3.7, 5.0, 6.0], "RPBE": [-13.4, -9.1, -6.0], "range": [21.8, 18.0, 15.3], "range_without_RPBE": [4.7, 3.9, 3.3]}}, "from_the_gas": {"about": "Of an ideal gas that is trapped at every collision, and then either leaves or takes this step, on 15 sites a nm². It assumes a free way to where the path begins, which may be a ready hole in the layer, so the real chance may be orders of magnitude lower.", "collisions_per_site_and_s_at_10_Pa": [5400.0, 4900.0, 4500.0], "log10_chance_per_collision_if_the_way_in_is_free": {"rev-vdW-DF2": [-2.8, -3.3, -3.6], "r²SCAN+rVV10": [0.0, 0.0, -0.1], "optB88-vdW": [-2.3, -2.9, -3.2], "RPBE": [-34.9, -29.8, -26.1], "range": [34.9, 29.8, 26.0], "range_without_RPBE": [2.8, 3.3, 3.5]}}}, "in_rev-vdW-DF2": {"apart": {"Rh(CH2CHCHCH2)(Cp)*": "it lies clear of the slab"}, "along_the_path": {"before": {"eV_against_the_top_on_the_structures_mesh": -0.65, "parting_C14–H15_Å": 1.1, "bonded": "Rh to 5 Rh; C to 1 Rh (×5)"}, "top": {"eV_against_the_top_on_the_structures_mesh": 0.0, "parting_C14–H15_Å": 1.7, "bonded": "Rh to 5 Rh; C to 1 Rh (×4); C to 2 Rh; H to 1 Rh"}, "after": {"eV_against_the_top_on_the_structures_mesh": -0.14, "parting_C14–H15_Å": 2.37, "bonded": "Rh to 5 Rh; C to 1 Rh (×4); C to 2 Rh; H to 1 Rh"}}, "at_the_top": {"bonds_to_the_slab_Å": {"Rh1–Rh(s)": [2.61, 2.67, 2.69, 2.69, 2.7], "C2–Rh(s)": [2.15], "C5–Rh(s)": [2.39], "C7–Rh(s)": [2.19], "C12–Rh(s)": [2.14], "C14–Rh(s)": [2.04, 2.25], "H15–Rh(s)": [1.59]}, "own_bonds_Å": {"C2–C5": 1.44, "C5–C7": 1.43, "Rh1–C9": 2.12, "C7–C9": 1.47, "C12–C14": 1.46, "C14–C16": 1.43, "Rh1–C18": 2.25, "C16–C18": 1.42, "Rh1–C20": 2.21, "C12–C20": 1.46, "C18–C20": 1.44}, "bader_charge_e": -0.42, "bader_charges_e": {"Rh1": 0.23, "C2": -0.1, "C5": -0.08, "C7": -0.06, "C9": -0.09, "C12": -0.07, "C14": -0.18, "C16": -0.06, "C18": -0.09, "C20": -0.09}, "work_function_eV": {"the_layer_alone": 3.48, "with_it": 3.74}, "wavenumbers_cm-1": "657i 92 121 124 142 154 166 178 199 233 257 282 288 318 345 355 449 467 549 576 590 629 685 700 704 762 776 807 816 821 857 873 921 934 981 996 1015 1024 1052 1062 1070 1157 1172 1262 1264 1289 1342 1357 1372 1376 1414 1437 1915 2905 2969 2978 3009 3036 3054 3054 3091 3104 3111", "to_the_nearest_spectators_Å": ["H11–H(l) 2.04", "H6–H(l) 2.05", "H6–N(l) 2.33"], "structure_Å": "Rh1 0.00 0.00 0.62; C2 2.81 4.25 1.82; H3 2.96 5.16 2.41; H4 3.37 3.38 2.20; C5 1.46 4.02 1.37; H6 0.86 4.94 1.35; C7 0.67 2.84 1.22; H8 -0.40 3.04 1.14; C9 0.93 1.51 1.79; H10 0.38 1.40 2.74; H11 2.00 1.29 1.95; C12 -1.49 -2.03 2.06; H13 -2.44 -2.25 2.55; C14 -0.65 -3.03 1.40; H15 -0.95 -4.66 1.77; C16 0.70 -2.63 1.59; H17 1.56 -3.21 1.24; C18 0.74 -1.37 2.25; H19 1.63 -0.91 2.67; C20 -0.61 -0.96 2.52; H21 -0.90 -0.23 3.27; Rh(s) -0.37 1.31 -1.70; Rh(s) 0.15 -1.36 -1.71; Rh(s) 1.98 0.44 -1.02; Rh(s) -2.44 0.80 -0.21; Rh(s) -1.87 -1.79 -0.04; Rh(s) 3.45 4.80 -0.16; Rh(s) 1.44 3.08 -0.82; Rh(s) -1.28 -4.57 0.22; H(l) 3.98 0.84 2.06; H(l) -1.13 4.99 0.86; N(l) 0.84 7.10 0.47"}}, "notes": ["Rh(CH2CHCHCH2)(Cp)* is bound differently on the clean face (Rh to 5 Rh; C to 2 Rh; C to 1 Rh (×4)), so the two faces' values are of unlike states.", "The two faces' tops are bound in unlike ways, so their difference includes a change of path.", "In RPBE the reactant lies above the free molecule at this structure, so barriers and rates from that state mean little there."], "run_times": ["a search for a fragment's layers with the learned potential PET-MAD (200 atoms): 6,459 s on 16 vCPUs (Intel Xeon).", "anneals by molecular dynamics, and relaxations with a learned potential, and not DFT (148 atoms): 104 s on one shared H100.", "relaxations with a learned potential, and not DFT (148 atoms): 1 s on one shared H100.", "rev-vdW-DF2 relaxation of a slab in our DFT code, 4 runs (148 atoms): 178 to 219 s each on 16 vCPUs (AMD EPYC).", "rev-vdW-DF2 single point on a slab in our DFT code, with a search for lower electronic states, 4 runs (148 to 169 atoms): 104 to 1,808 s each on 16 vCPUs (AMD EPYC, Intel Xeon).", "a search for a fragment's poses with the learned potential PET-MAD (141 atoms): 1,648 s on 16 vCPUs (AMD EPYC).", "a search for a step's saddles with the learned potential PET-MAD, 2 runs (141 to 169 atoms): 1,710 to 2,630 s each on 16 vCPUs (AMD EPYC, Intel Xeon).", "a search for a fragment's poses among spectators with the learned potential PET-MAD (169 atoms): 1,909 s on 16 vCPUs (Intel Xeon).", "rev-vdW-DF2 search for a saddle and its ends in our DFT code, with the learned potential PET-MAD choosing the steps (169 atoms): 2,192 s on 16 vCPUs (AMD EPYC).", "r²SCAN+rVV10 single point on a slab in our DFT code, with a search for lower electronic states, 2 runs (148 to 169 atoms): 378 to 1,154 s each on 16 vCPUs (Intel Xeon).", "optB88-vdW single point on a slab in our DFT code, with a search for lower electronic states, 2 runs (148 to 169 atoms): 129 to 132 s each on 16 vCPUs (AMD EPYC, Intel Xeon).", "RPBE single point on a slab in our DFT code, with a search for lower electronic states, 2 runs (148 to 169 atoms): 94 to 187 s each on 16 vCPUs (AMD EPYC, Intel Xeon).", "rev-vdW-DF2 force constants of an adsorbate by finite differences in our DFT code, 4 runs (169 atoms): 2,027 to 2,549 s each on 16 vCPUs (AMD EPYC, Intel Xeon)."]}